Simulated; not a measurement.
{"material": "amorphous SiO₂/largely crystalline HfO₂ with an oxide layer of 50% Hg and 50% Lu", "family": "dipole layers between amorphous silica and largely crystalline hafnia", "design": {"dopant": "Lu", "codopant": "Hg", "share": 50}, "added_cations_1e14_per_cm2": {"Hg": 3.63, "Lu": 3.63}, "method": "Learned potentials made this structure. NEP89 quenched the two films, and PET-MAD relaxed them, and then, with every mass set to 25 u, melted the middle of the stack at 5000 K, held it at 3200 K for 4.5 ps, cooled it to 1400 K in 9 ps and then to 100 K, and relaxed it. r²SCAN at 500 eV (PAW, Γ point, dipole correction) then relaxed it for up to 12 steps, towards 0.12 eV/Å. Atoms tagged 0 stayed where the potentials put them, and those tagged 2 moved as one body. The undoped stacks' and crystalline oxides' values were calculated beforehand in the DFT code, with the same PAW files. A threshold shift is the vacuum step of a blank, which is the same stack with a layer of HfO₂, less this stack's.", "check_against_measurements": "This method missed its check: for six elements, differences between mean shifts were 0.32 V off, where 0.25 was allowed and predicting no change gives 0.44. That supports a large change's direction, and not its size. The other quantities are unchecked. No measured shift was compared for Hg. No measured shift was compared for Lu.", "limits": "There is no silicon channel, gate metal or fixed charge, and the layer was put at the interface by hand. The potentials have no explicit long-range electrostatics. PET-MAD's energies favour large dipoles more than r²SCAN's do, so it probably exaggerates differences between layers. The slab's free faces can set its gap. The melt's height is fixed by an assumed volume for each oxide, which the added thickness mostly repeats.", "note": "This is one small glass. Its step scatters from glass to glass by 0.6 to 1.2 V, depending on the layer, so only the mean of many is a prediction. A state's shares are as the DFT code divides it among the atoms, and another division would give other shares.", "zero_of_the_shifts": "The blank only adds HfO₂ to HfO₂, which should shift nothing, yet its vacuum step lies 0.26 ± 0.05 V from that of the stack with no layer, for an unknown cause. So the zero of these shifts is unsure by about that much, and those from the blank were mostly more negative than the measured ones.", "left_out_of_the_mean_because": "the gap was under 0.2 eV", "r2SCAN": {"vacuum_step_hafnia_less_silica_eV": -2.297, "slab_gap_eV": 0.094, "highest_filled_state_shares": {"Si": 0.04, "O": 0.92, "Hf": 0.0, "Lu": 0.0, "Hg": 0.04}, "lowest_empty_state_shares": {"Si": 0.01, "O": 0.96, "Hf": 0.01, "Lu": 0.01, "Hg": 0.0}, "threshold_shift_V": 0.276, "largest_force_left_eV_per_angstrom": 1.448, "dopants": {"Hg": {"effective_coordination_number": 1.92, "oxygen_bond_angstrom": 2.127, "share_of_its_oxygens_on_Si": 0.71, "share_of_its_oxygens_on_Hf": 0.43}, "Lu": {"effective_coordination_number": 5.6, "oxygen_bond_angstrom": 2.216, "share_of_its_oxygens_on_Si": 0.27, "share_of_its_oxygens_on_Hf": 0.86}}, "Si_O_Si_bridges": 41, "oxygens_on_one_Si": 14, "O_O_bonds": 0}, "structure_from_the_learned_potentials": {"cell_angstrom": [10.5, 10.5, 29.0], "elements": "Si O O Si O O Si O O O O O O O O O O O Si Si O Si O O O O Si Si O O Si O O Si Si O Si O Si Si O O O O Si Si O O O O O O O Si Si O O O Si Si Si O O Si O O O Si O O O Si O Hf Hf O Hf O O O Hf O O Hf O O O O O O Hf Hf Hf O O O O Hf O Hf Hf O O Hf Hf O O Hf O Hf Hf O Hf O Hf O Hf O O O O O Hf O O Hf O O O Hf O O O O O O O O O O O Hf O Hf Lu O Lu Hg Hg O O O O Lu O O O O Lu Hg Hg O", "tags": "110110010111001001101111011001000100010100000111100100100011011010001010111222122112212221121211222211121221122221121111221122121121211221221112111111111111111111", "positions_angstrom": [[7.041, 8.506, 11.773], [3.328, 6.518, 9.915], [6.627, 9.704, 5.41], [1.442, 0.302, 13.359], [7.18, 6.843, 11.766], [6.718, 4.893, 7.604], [4.509, 2.993, 8.317], [5.878, 2.927, 9.186], [7.6, 8.615, 7.702], [2.476, 0.059, 12.116], [4.238, 5.85, 12.419], [6.884, 8.917, 10.206], [5.556, 5.339, 5.267], [1.045, 4.351, 5.928], [3.868, 9.837, 9.923], [8.348, 3.036, 8.268], [1.243, 9.675, 5.541], [7.433, 4.707, 10.203], [0.156, 5.454, 12.514], [0.204, 8.68, 6.318], [3.236, 8.12, 11.95], [9.08, 10.02, 13.404], [5.455, 10.008, 15.506], [9.276, 9.548, 9.725], [4.457, 6.346, 7.387], [9.48, 9.423, 14.881], [3.076, 6.526, 11.542], [7.862, 9.688, 6.487], [9.864, 2.401, 6.231], [0.284, 3.84, 12.717], [4.021, 10.445, 8.427], [7.293, 3.114, 5.819], [2.915, 6.08, 5.294], [1.721, 3.303, 13.326], [3.371, 5.82, 8.449], [4.822, 3.277, 6.738], [7.117, 3.914, 8.848], [0.796, 0.74, 9.422], [1.555, 5.878, 6.183], [8.154, 6.064, 10.719], [3.652, 4.265, 8.867], [3.831, 10.454, 5.306], [1.917, 5.953, 7.765], [3.85, 1.557, 8.516], [6.113, 4.17, 6.266], [2.735, 9.376, 11.024], [8.498, 6.993, 9.452], [10.116, 6.082, 13.922], [8.515, 8.955, 12.336], [1.891, 1.73, 6.16], [5.171, 9.845, 7.445], [5.807, 9.147, 12.508], [8.015, 0.734, 6.976], [0.844, 2.901, 6.664], [5.95, 6.122, 16.42], [9.223, 9.119, 5.809], [2.683, 10.059, 7.591], [0.941, 3.118, 8.278], [0.352, 9.743, 9.342], [8.112, 8.556, 9.224], [2.395, 0.167, 6.105], [1.563, 6.069, 11.965], [1.712, 9.793, 14.588], [8.362, 2.306, 6.797], [1.368, 8.873, 10.316], [4.749, 7.971, 5.388], [0.517, 7.113, 5.926], [4.431, 6.442, 5.772], [9.528, 5.653, 11.402], [0.293, 8.938, 7.925], [2.069, 4.262, 14.575], [5.069, 9.499, 5.846], [10.421, 2.129, 18.024], [6.146, 2.03, 19.581], [0.67, 8.845, 16.043], [3.682, 9.134, 21.914], [4.799, 7.385, 22.202], [6.164, 0.382, 23.675], [10.363, 7.474, 20.054], [3.68, 5.639, 21.914], [4.797, 0.384, 22.2], [7.854, 2.495, 18.669], [7.337, 6.814, 16.925], [7.462, 9.128, 23.303], [3.682, 2.136, 21.912], [2.299, 7.377, 19.313], [8.932, 5.631, 21.914], [6.208, 2.128, 21.716], [8.606, 0.378, 23.725], [5.011, 7.34, 20.159], [7.387, 9.785, 15.794], [2.214, 9.132, 23.307], [1.352, 5.532, 19.579], [3.358, 3.886, 23.726], [5.262, 5.648, 17.839], [5.392, 3.897, 20.082], [8.606, 3.877, 23.724], [4.796, 3.887, 22.2], [8.611, 7.38, 23.731], [7.459, 2.127, 23.301], [3.34, 7.386, 17.485], [8.009, 5.192, 18.907], [7.474, 7.492, 19.825], [2.211, 2.134, 23.302], [9.228, 3.891, 18.058], [0.915, 3.885, 23.676], [8.933, 9.128, 21.913], [1.103, 9.156, 19.488], [7.158, 7.953, 14.653], [10.05, 7.38, 22.206], [10.046, 3.879, 22.201], [0.962, 9.123, 21.723], [7.462, 5.629, 23.303], [10.259, 0.357, 20.087], [6.271, 9.043, 19.53], [3.363, 7.387, 23.733], [1.076, 2.141, 19.66], [4.814, 8.805, 18.085], [2.252, 9.216, 17.495], [4.929, 0.324, 19.994], [6.21, 9.126, 21.719], [6.17, 7.38, 23.676], [8.371, 6.3, 15.132], [9.848, 7.254, 16.238], [6.165, 3.883, 23.674], [2.211, 5.635, 23.306], [2.234, 0.479, 19.392], [0.958, 2.128, 21.718], [7.635, 9.264, 17.822], [8.838, 0.547, 18.369], [6.209, 5.63, 21.718], [1.968, 7.311, 15.926], [0.959, 5.628, 21.72], [10.274, 3.867, 20.069], [4.695, 7.02, 15.878], [3.357, 0.386, 23.725], [8.931, 2.127, 21.91], [7.394, 0.315, 19.776], [0.92, 7.379, 23.681], [0.916, 0.384, 23.676], [2.305, 3.726, 19.624], [6.266, 5.78, 19.66], [0.075, 5.535, 18.095], [10.047, 0.379, 22.201], [3.846, 0.15, 18.045], [7.806, 0.432, 13.872], [8.966, 7.272, 18.338], [3.778, 3.732, 17.682], [4.983, 3.945, 12.667], [1.608, 1.797, 13.919], [10.267, 9.348, 17.936], [9.24, 4.603, 16.148], [2.67, 3.227, 11.984], [0.885, 5.453, 15.904], [4.894, 2.03, 17.914], [2.559, 5.4, 17.582], [10.415, 0.177, 12.783], [8.254, 0.9, 16.546], [5.012, 8.409, 14.225], [6.422, 1.904, 13.249], [1.614, 2.61, 10.212], [6.558, 5.218, 15.226]]}, "structure_after_r2SCAN": {"cell_angstrom": [10.5, 10.5, 29.0], "elements": "Si O O Si O O Si O O O O O O O O O O O Si Si O Si O O O O Si Si O O Si O O Si Si O Si O Si Si O O O O Si Si O O O O O O O Si Si O O O Si Si Si O O Si O O O Si O O O Si O Hf Hf O Hf O O O Hf O O Hf O O O O O O Hf Hf Hf O O O O Hf O Hf Hf O O Hf Hf O O Hf O Hf Hf O Hf O Hf O Hf O O O O O Hf O O Hf O O O Hf O O O O O O O O O O O Hf O Hf Lu O Lu Hg Hg O O O O Lu O O O O Lu Hg Hg O", "tags": "110110010111001001101111011001000100010100000111100100100011011010001010111222122112212221121211222211121221122221121111221122121121211221221112111111111111111111", "positions_angstrom": [[7.306, 8.218, 11.914], [3.466, 6.601, 9.857], [6.627, 9.704, 5.41], [1.532, 0.285, 13.2], [7.724, 6.591, 11.977], [6.718, 4.893, 7.604], [4.509, 2.993, 8.317], [5.874, 2.937, 9.195], [7.6, 8.615, 7.702], [2.535, 0.123, 11.934], [4.386, 6.06, 12.39], [6.923, 8.592, 10.38], [5.556, 5.339, 5.267], [1.045, 4.351, 5.928], [3.886, 9.773, 9.887], [8.348, 3.036, 8.268], [1.243, 9.675, 5.541], [7.407, 4.705, 10.212], [0.384, 5.196, 12.194], [0.204, 8.68, 6.318], [3.191, 8.178, 11.883], [9.176, 10.095, 13.3], [5.143, 10.04, 15.2], [9.2, 9.537, 9.719], [4.457, 6.346, 7.387], [9.515, 9.589, 14.799], [3.204, 6.561, 11.449], [7.862, 9.688, 6.487], [9.864, 2.401, 6.231], [0.558, 3.624, 12.548], [4.021, 10.445, 8.427], [7.293, 3.114, 5.819], [2.915, 6.08, 5.294], [2.012, 3.16, 13.202], [3.371, 5.82, 8.449], [4.822, 3.277, 6.738], [7.117, 3.914, 8.848], [0.823, 0.67, 9.558], [1.555, 5.878, 6.183], [8.42, 5.893, 10.634], [3.652, 4.265, 8.867], [3.831, 10.454, 5.306], [1.917, 5.953, 7.765], [3.85, 1.557, 8.516], [6.113, 4.17, 6.266], [2.654, 9.393, 10.879], [8.597, 6.934, 9.43], [10.254, 5.872, 13.524], [8.72, 8.868, 12.372], [1.891, 1.73, 6.16], [5.171, 9.845, 7.445], [6.114, 8.665, 12.878], [8.015, 0.734, 6.976], [0.844, 2.901, 6.664], [5.88, 6.11, 15.806], [9.223, 9.119, 5.809], [2.683, 10.059, 7.591], [0.941, 3.118, 8.278], [0.293, 9.724, 9.341], [8.097, 8.471, 9.232], [2.395, 0.167, 6.105], [1.765, 5.911, 11.781], [1.876, 9.577, 14.233], [8.362, 2.306, 6.797], [1.29, 8.778, 10.3], [4.749, 7.971, 5.388], [0.517, 7.113, 5.926], [4.431, 6.442, 5.772], [9.848, 5.284, 10.981], [0.293, 8.938, 7.925], [2.334, 4.159, 14.414], [5.069, 9.499, 5.846], [10.346, 1.994, 17.532], [6.096, 1.926, 19.123], [0.668, 8.692, 15.704], [3.605, 9.015, 21.427], [4.722, 7.267, 21.716], [6.087, 0.264, 23.188], [10.293, 7.361, 19.57], [3.603, 5.52, 21.427], [4.72, 0.266, 21.713], [7.868, 2.446, 18.398], [7.287, 6.959, 16.164], [7.386, 9.009, 22.816], [3.605, 2.018, 21.425], [2.235, 7.265, 18.896], [8.855, 5.513, 21.427], [6.131, 2.01, 21.229], [8.53, 0.26, 23.238], [4.93, 7.189, 19.629], [7.118, 9.945, 15.432], [2.137, 9.014, 22.82], [1.305, 5.403, 19.143], [3.281, 3.768, 23.239], [5.281, 5.719, 17.281], [5.343, 3.8, 19.558], [8.53, 3.758, 23.237], [4.72, 3.769, 21.713], [8.535, 7.262, 23.244], [7.382, 2.009, 22.814], [3.389, 7.258, 17.182], [7.86, 5.195, 18.108], [7.421, 7.375, 19.319], [2.134, 2.016, 22.815], [9.192, 3.78, 17.66], [0.838, 3.766, 23.189], [8.857, 9.009, 21.427], [1.084, 9.055, 19.07], [7.09, 7.818, 14.649], [9.974, 7.261, 21.719], [9.97, 3.761, 21.714], [0.886, 9.005, 21.236], [7.385, 5.51, 22.816], [10.2, 0.258, 19.602], [6.23, 8.948, 19.082], [3.286, 7.268, 23.246], [1.03, 2.005, 19.178], [4.822, 8.709, 17.604], [2.235, 9.083, 17.096], [4.888, 0.208, 19.484], [6.133, 9.008, 21.232], [6.093, 7.262, 23.19], [8.536, 5.921, 14.654], [9.85, 7.097, 15.734], [6.088, 3.764, 23.188], [2.134, 5.517, 22.819], [2.191, 0.394, 18.893], [0.881, 2.01, 21.231], [7.597, 9.219, 17.328], [8.767, 0.455, 17.941], [6.132, 5.512, 21.231], [2.03, 7.202, 15.525], [0.883, 5.51, 21.234], [10.179, 3.785, 19.561], [4.606, 6.985, 15.329], [3.281, 0.268, 23.238], [8.854, 2.009, 21.424], [7.367, 0.206, 19.344], [0.843, 7.261, 23.194], [0.839, 0.266, 23.189], [2.234, 3.597, 19.188], [6.206, 5.678, 19.175], [0.048, 5.419, 17.62], [9.971, 0.26, 21.714], [3.835, 0.06, 17.492], [7.799, 0.412, 13.575], [8.946, 7.222, 17.873], [3.767, 3.602, 17.191], [5.199, 4.162, 12.547], [1.817, 1.692, 13.899], [10.228, 9.198, 17.524], [9.27, 4.409, 15.641], [2.962, 3.069, 11.888], [1.006, 5.35, 15.572], [4.896, 1.942, 17.424], [2.605, 5.294, 17.233], [10.496, 0.255, 12.677], [7.885, 1.009, 16.246], [4.333, 8.497, 13.92], [6.727, 2.165, 12.948], [1.744, 2.631, 10.116], [6.568, 5.087, 14.772]]}, "run_times": ["melt and quench of 2 cells with the learned potential PET-MAD, 64 runs (162 atoms): 2,402 to 5,779 s each on 4 vCPUs (AMD EPYC, Intel Xeon).", "r²SCAN relaxation, 122 runs (162 atoms): 155 to 1,559 s each on 16 vCPUs (AMD EPYC, Intel Xeon).", "HSE06 single point, 3 runs (162 atoms): 502 to 911 s each on 16 vCPUs (AMD EPYC, Intel Xeon)."]}